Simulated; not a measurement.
{"formula": "ZnIn5S8", "space_group": "F-43m", "property": "Bader charges", "method": {"name": "r²SCAN, with Bader's analysis of the density", "program": "our DFT code", "known_error": "In our tests on over 100 crystals, our DFT code's and VASP's mean charges of an element differed by 0.01 e in the median, and by about 0.3 e at most, in perchlorates, where our DFT code's match a calculation with all the electrons."}, "notes": ["Sites are numbered by element in the order of the structure's list, and are given only where an element's atoms differ by 0.05 e or more.", "A Bader charge is not an oxidation state: in a salt it's usually smaller, and in an alloy it also counts how the atoms share the space.", "Our own script averages the atoms' charges, and gives any maximum of the density on a bond between two like atoms of a non-metal or metalloid to those atoms.", "Electrons between the atoms, as in an electride, count as an atom's unless the density has a maximum there."], "values": {"mean_charges_e": {"Zn": 0.98, "In": 1.37, "S": -0.98}, "charges_of_unlike_sites_e": {"In1": 1.27, "In2": 1.4}, "mean_basin_volumes_Å3": {"Zn": 14.9, "In": 16.5, "S": 27.6}}, "structure": {"cell": {"a": 10.836}, "sites": [["Zn", "4a", 0, 0, 0], ["In", "4c", 0.25, 0.25, 0.25], ["In", "16e", 0.6274, 0.6274, 0.6274], ["S", "16e", 0.3834, 0.3834, 0.3834], ["S", "16e", 0.8716, 0.8716, 0.8716]], "relaxed_in": "r²SCAN", "starting_structure": "a calculated one from the Alexandria database"}, "ground_state": {"method": "r²SCAN", "program": "our DFT code", "energy_above_hull_meV_per_atom": 44, "magnetic_order": "none"}, "notes_on_the_results": {"notes": ["The remaining notes are on the crystal's structure and ground state.", "The ground state's Fermi level lies about 1.4 eV above a gap of about 1.2 eV, with 1 electron between them for every 14 atoms."]}, "run_times": {"this_property": ["Our DFT code, r²SCAN single point with Bader charges (14 atoms, 7×7×7 k-mesh): 23 s on 4 vCPUs (AMD EPYC)."]}}